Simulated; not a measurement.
{"film": "Ni", "face": "Ni(111)", "precursor": "NiCp(NO)", "co_reactants": ["HI", "H2"], "abbreviations": {"CpH": "cyclopentadiene, C5H6", "Cp": "cyclopentadienyl, C5H5"}, "about": "A calculated cycle of thermal atomic layer deposition (ALD), in growth on one face of the film itself, so it says nothing of nucleation on another material. Its values are calculated, and use a measurement only where they say so. The precursor and the process may never have been tried, and volatility wasn't calculated. * marks an adsorbed species, (g) a gas and (s) a solid. Formulas show which atoms are joined, and no multiple bonds.", "caveat": "In rev-vdW-DF2's tests of this slab with Cl, CO and an adatom, a finer k-mesh than the energies' moved an energy of adsorption by up to 0.01 eV (0.8%), a wider cell (where the site was the same) by 0.007 eV (0.4%), and more held layers by 0.01 eV (0.6%), where the percentages are of those energies' mean size. r²SCAN+rVV10 makes the clean slab a stronger magnet than rev-vdW-DF2 does (0.81 μB an atom against 0.65), and can stand apart on it: counted from CH₄ and H₂, it puts a C atom 0.48 eV higher, against at most 0.13 on the pure metals without spin.", "series": ["Thermal ALD on Ni(111) with HI and then H2, in which the metal's precursor changes", "Thermal ALD on Ni(111) from NiCp(NO), in which the co-reactant changes", "Thermal ALD from NiCp(NO) and HI and then H2, in which the film or its face changes"], "conditions": "NiCp(NO) at 10 Pa for 2 s, then HI at 100 Pa for 10 s, then H2 at 100 Pa for 10 s, each followed by 5 s in vacuum.", "method": {"slab": "The slab was cut from the crystal at rev-vdW-DF2's lattice (a = 3.497 Å), and is 6.1 Å thick, with its lowest 50% of atoms held. It's a magnet in rev-vdW-DF2, with up to 0.7 μB on an atom, and the learned potentials that proposed its structures take no spin.", "dft": "Plane-wave PAW DFT in our DFT code. Each adsorbed fragment and each step was calculated alone on a slab about 11 to 14 Å wide. Learned potentials proposed poses and paths, and rev-vdW-DF2 gave the structures and the adsorbates' harmonic vibrations. r²SCAN+rVV10, optB88-vdW and RPBE are single points on those. optB88-vdW is close kin to rev-vdW-DF2, so their agreement shows little. RPBE has no dispersion, and can leave a molecule unbound on those structures, which acts as a false barrier to its landing, so its kinetics means little for bulky precursors.", "network": "The steps were listed by rule: the loss of each ligand, the scissions of small fragments, chosen transfers of H and of ligands, and the ways to volatile products. A step outside that list may be faster. A metal complex or silane that any of our cycles doses is taken only in the pose in which it lands, even where a step makes it on the face. Some have a form that is lower by 0.2 to about 2 eV, so such a step can be far too slow. A larger ligand breaks down only by the one or two routes that a rough search with the learned potential PET-MAD found easiest, and takes H in one order. That choice matters: for one Ru precursor, adding other cycles' carbon fragments cut the growth 7 to 600 times, and the precursor's own deposition thousands of times.", "rates": "Harmonic transition-state theory, on the adsorbates' own modes less a saddle's lowest, with those under 50 cm⁻¹ raised to that, and ideal gases with their full entropy. There's no tunnelling, and equivalent paths count once. Diffusion and a molecule's landing in its adsorbed state are assumed to have no barrier. An atom joins or leaves a solid, with no barrier, as a bare adatom. On a flat face a lone one usually lies well above the solid, so the last ligand may leave more easily at a real step or island. A metal atom can also do so with one of the face's O, as at a kink, and in a further run with one halogen. Either can give etching, which may or may not be real. Where DFT's layers of a compound film's own elements, or of Al or Zn, gather into islands, atoms also pass straight between those and the solids, which can speed etching as well as growth, though a step's values are a lone adatom's. Other atoms first have to leave theirs.", "simulation": "Our own mean-field rate equations, with 15 sites a nm² and nothing fitted to measurements, ran from the clean face for up to 100 cycles. Residues can go on building up for thousands, so even a growth that isn't marked as still changing may later fall, or stop. By-products never return, one with a metal, Si or B but no C or H leaves no faster than its vapour pressure in that functional allows (where it isn't also a reactant, and the calculated solids and 100 Pa of O2 can make it up; RPBE's is often many powers of ten above the others', and can give false etching), and the face keeps its structure. In a cycle, residues stay on top and block the face, and a solid that their chemical potentials favour is only noted. The precursor was also run by itself, on the steps that all its cycles on this face share, and once more with its metal's carbides, nitrides, oxides and phosphides free to grow and one atomic layer of the film within reach. Any carbon of its own can also become graphite, with no barrier, in a third such run, and in no other. In those three its own O, and its N except on a nitride, are crowded as its other fragments are. No other solid has a surface of its own, so the model can miss the growth of an oxide that ends a real window. The cycles ended sooner only where they repeated exactly, or were very slow to integrate. Any others are marked as still changing if their deposit varied by over 5% plus 0.005 atoms a nm² in the last 30, unless they swing. A swing's mean can depend on the time steps. Bare foreign adatoms that are under 1e-20 a site name no solid, unless the face also holds islands of them, or bare carbon chains.", "crowding": "A fragment's binding weakens as in DFT's layers of it, or of one with the same two or more atoms other than H, and steeply beyond the densest, which a small cell can make too sharp for a large ligand. Any other, and NH3, is raised by the layer's spreading pressure times its van der Waals footprint, and if it's volatile by at most its binding. Any attraction in DFT's layers is left out, unless single atoms gather into islands. A gas with a calculated vapour pressure counts as volatile above 1e-4 Pa, a sharp switch that can itself start or stop the growth. Only this cycle's own layers lend their curves, so another cycle on this face may crowd the same fragment differently. A molecule that may lie on top of the layer takes almost no room, so one that evaporates slowly can pile up past a layer. A metal complex's saddle is raised as its reactants are, and any other by the mean of its two sides. There are no hydrogen bonds between unlike species, so NH3 and H2O are hindered too much. In 5678 of our rev-vdW-DF2 calculations of a fragment or a saddle in a layer of another, made after this rule was chosen, the mean rise was 0.52 eV, and 0.80 eV by this rule, whose mean error was 0.50 eV (77% of the rises' mean size). 40% of those layers were of O, CO, Cl or F, and 75% on pure metals. A full layer can jam, since a step's products need their whole size in it, which can give a false lack of growth. Growth can be very sensitive to those sizes: making one residue 7% smaller cut one cycle's a hundredfold, and giving fragments that differ only in H their own sizes, in place of one, moved some onsets by over 200 K, in several functionals alike. The model also assumes that H crowds only H, that bare metal atoms crowd only each other, that a co-reactant's own O, N, halogen, Si, B, Al or Zn species crowd only each other (but for O beside a halide or oxide precursor), and that all the rest crowd each other. In DFT's layers those groups do crowd each other. The assumption stands in for a real layer's defects and for reactions on top of it, so the groups' amounts can add up to more than a real face holds. One further run has a single group. Where a layer was calculated in two cells, and its lone fragment binds more strongly in the wider one than in the narrower, that gain is left out, as is any smaller repulsion."}, "checks_against_measurements": ["This model missed our pass mark against published processes (70% of each outcome right, and temperatures within 50 K, better than guessing their median and 75% in order). So did an earlier version, whose cases guided its changes. It ran at its own doses, on flat faces, and is fitted to no case, but wasn't built blind to any. Growth counted, self-limited or not, at any temperature that the paper tried, unless one foreign solid stayed favoured. The figures are rev-vdW-DF2's. Its new cases are too few for a pass. Of 6 processes that grew the metal, it grew it in 3, but all of those are just old cases with one more dose. In 6 that grew an oxide or a nitride, it grew no metal, but nothing else either. For 7 precursors, its temperatures of decomposition were a mean 219 K from the published ones (42% of the absolute temperature; +162 K with its sign), or 120 K (23%; +40 K) if their carbon can become graphite, against 85 K for guessing their median. Many of the published ones are only upper bounds, and one is disputed. On the old cases, which are no test of the changes, it grew the metal in 19 of the 24 that did (RPBE in 4, and rev-vdW-DF2 in 2 if every adsorbate crowds every other), and wrongly in 3 of the 11 that didn't. It was off by 78 K (16%; +58 K) in 18 lowest reported temperatures of growth, against 47 K for guessing, and by 267 K (50%; +255 K) in 8 of decomposition, or 126 K (24%; +37 K) with graphite, against 86 K. Temperatures outside 50 to 650 °C count as those ends, and without graphite 9 of the 15 precursors didn't decompose below 650 °C. Most of the processes that grew the metal burn the ligands of Ru, Rh or Ir, and none confirms the model's growth from a chloride, or of a silicide or an aluminide.", "The model also missed our pass mark on published processes for Co, Cu, Ni, Pt, W and four nitrides, with no silicide or aluminide among them. They were listed beforehand, but the model was then changed after runs on closely related cycles, and a few weren't calculated. In rev-vdW-DF2 it grew the metal in 13 of 15 that did (7 if every adsorbate crowds every other, and 4 in RPBE), though two of those were only a Cu precursor's own decomposition. The count stayed at 13 until more of nitrogen's steps were added, which made it 14, but that came after these results had been seen, so the gain is no test. It grew the metal in just 2 of 12 more that had been set aside as poorer tests. It grew a conducting nitride in 2 of 10 that did, and only from 450 °C. Of 28 that gave an oxide, another nitride or nothing, it wrongly grew the conductor in 11 (4 with that crowding), and nothing in 14. With O₂ or O₃ as the only co-reactant, all 12 processes of Co, Cu, Ni and W really gave oxides, but it gave the metal in 7. It was off by a mean 122 K (23% of the absolute temperature; +89 K with its sign) in 11 lowest reported temperatures of growth, most of all on the nitrides, against 79 K for guessing their median. In 11 temperatures of decomposition, many only bounds and none on Cu or Ni, it was off by 264 K (51%; +264 K), or 135 K (26%; +84 K) with graphite, against 66 K. Those figures count as 650 °C the 2 that didn't grow below that, and the 7 that didn't decompose (1 with graphite).", "Against the tabulated enthalpies of 26 whole reactions of 12 precursors (halides, carbonyls and RuO₄), for each molecule of precursor, the mean absolute error was 1.57 eV (47% of the mean size) in rev-vdW-DF2, 1.59 (47%) in r²SCAN+rVV10, 1.94 (57%) in optB88-vdW and 1.76 (52%) in RPBE. Every one was too far uphill in every method, so the methods' spread doesn't show this error. VASP repeated three of them in all but RPBE, and was a further 0.05 to 0.36 eV uphill (2% to 13% of the error). In rev-vdW-DF2, 93 differences between them of over 0.3 eV (5.1 on average) were 15% off, and 95% had the right sign. So rev-vdW-DF2 missed our pass mark (0.5 eV and 15%). For 3 that burn two precursors' ligands, the mean absolute error was 5.53 eV (8.9% of the mean size) in rev-vdW-DF2, 4.46 (7.1%) in r²SCAN+rVV10, 5.67 (9.1%) in optB88-vdW and 4.88 (7.8%) in RPBE. So rev-vdW-DF2 missed our pass mark (the same).", "Against 15 barriers of small molecules on Ru, Rh, Ir and NiAl, derived from measurements (three are those of functionals that match molecular beams, one of them RPBE), the mean absolute error was 0.41 eV (46% of the mean size) in rev-vdW-DF2, 0.50 (55%) in r²SCAN+rVV10, 0.35 (39%) in optB88-vdW and 0.16 (18%) in RPBE. On average rev-vdW-DF2 put the 7 from the gas 0.56 eV (77%) too low, the 5 splittings on the surface 0.29 eV (31%) too low and the 3 recombinations 0.28 eV (22%) too high. In rev-vdW-DF2, 29 differences between them of over 0.2 eV (0.87 on average) were 58% off, and 86% had the right sign. So rev-vdW-DF2 missed our pass mark (0.2 eV and 25%, with differences under 50% off and 85% right in sign). RPBE met it. Trends between faces are barely tested. No measured case had a halogen, a precursor or a large ligand, or was on Mo or a silicide.", "Against 9 binding energies of H, O and small molecules on Ru, Rh and Ir, derived from measurements, the mean absolute error was 0.33 eV (29% of the mean size) in rev-vdW-DF2, 0.49 (43%) in r²SCAN+rVV10, 0.33 (29%) in optB88-vdW and 0.29 (25%) in RPBE. In rev-vdW-DF2, all of them were too strong. RPBE's error is mostly that of NH₃ and two alkanes, which it binds too weakly or not at all. In rev-vdW-DF2, 7 differences between them of over 0.2 eV (0.61 on average) were 25% off, and 100% had the right sign. So rev-vdW-DF2 missed our pass mark (0.2 eV and 25%, with differences under 50% off and 85% right in sign). Trends between faces are barely tested. No measured case had a halogen, a precursor or a large ligand, or was on Mo or a compound."], "this_network": {"fragments": 84, "steps": {"with a saddle": 110, "with an estimated top": 2, "dropped, since a fragment of theirs falls apart by itself": 3, "left out for want of a value": 1}, "layers": 19, "left_out": ["NH3* + I* → NH2* + HI*"]}, "how_steps_are_given": "Each functional's list is the reaction energy and the barrier (electronic, in eV), and log10 of the rate constant per second at 200, 300 and 400 °C. All are for the bare face, and count from reactants that lie apart, so crowding changes them. A rate is the constant times each reactant's coverage, and a landing's is for one site at its dose's pressure. The bonds and the prefactor are rev-vdW-DF2's, and the prefactor goes with the electronic barrier at 300 °C. The lists of fastest steps rank only scissions, chosen transfers and desorption, and not additions or most other reverse steps, which may be faster.", "cycle": {"simulation": "rev-vdW-DF2's at 350 °C", "outcome": "self-limited growth", "its last cycle's balance for each Ni atom, to two figures, without traces but with side reactions, which an endless supply of gas can make huge": "1.2 NiCp(NO)(g) + 35000 HI(g) → Ni(s) + 0.22 NiI2(g) + 0.16 CpH(g) + 1.8 C2H4(g) + 18000 H2(g) + 18000 I2(g) + 1.2 NO(g) + 1.6 CH4(g) + 1.7 I(g)", "doubt": "For its gases to leave at 350 °C, the model's crowding has to weaken their binding: I2's by at least 2.0 eV, I's by at least 1.3 eV and NiI2's by at least 1.8 eV. On a real face they may stay, or react in another way.", "route": "One closed route along that cycle's net flows, for one unit of Ni. Others run beside it, so its net reaction needn't be the balance. On balance this route takes up no HI.", "net": {"reaction": "NiCp(NO)(g) + 5/2 H2(g) → Ni(s) + 5/2 C2H4(g) + NO(g)", "electronic energy, and free energy at 200, 300 and 400 °C with each gas at 1 bar, in eV": {"rev-vdW-DF2": [0.91, 0.76, 0.67], "r²SCAN+rVV10": [0.61, 0.46, 0.37, 0.28], "optB88-vdW": [0.76, 0.61, 0.52, 0.43], "RPBE": [0.56, 0.42, 0.32, 0.24]}, "by_other_methods": {"about": "Enthalpy at 298 K, partly from measurement. The gases and the solid's free atoms are in each method, in Gaussians, with rev-vdW-DF2's vibrations. The atoms condense by their elements' measured enthalpies of sublimation (CRC Handbook, 2000), and a compound forms from its elements in rev-vdW-DF2. It has no spin–orbit coupling, whose lowering of a heavy atom would put deposition further downhill. No rate or simulation uses it. Against the tabulated enthalpies of 12 reductions of gaseous halides and oxides by H₂, the mean absolute error was 0.46 eV (20% of the mean size) in ωB97M-V, 0.55 (23%) in ωB97M(2) and 0.35 (15%) in CCSD(T). So ωB97M-V missed our pass mark (0.5 eV and 15%). On the 26 reactions by which the slabs' methods were checked, the mean absolute error was 0.72 eV (21% of the mean size) in ωB97M-V, 0.85 (25%) in ωB97M(2) and 0.32 (9.4%) in CCSD(T). On the 3 that burn ligands, the mean absolute error was 1.68 eV (2.7% of the mean size) in ωB97M-V, 1.68 (2.7%) in ωB97M(2) and 0.32 (2.1%) in CCSD(T) (on the 1 that gave a value). No scored case had Rh or Ir. The double hybrid ωB97M(2) can break down on Ni and Co complexes: it gives 4.0 eV for Ni(CO)4 → Ni + 4 CO, over twice CCSD(T)'s 1.9. No scored case had Co.", "enthalpy_at_25_°C_eV": {"CCSD(T)": 0.75, "ωB97M-V": -0.64, "ωB97M(2)": 1.24}}}, "doses": [{"dose": "NiCp(NO)", "sum": "NiCp(NO)(g) → Ni(s) + 3/4 CCHCHC* + 1/2 CHCCHC* + 5/4 H2(g) + NO(g)", "steps": [{"step": "NiCp(NO)(g) → NiCp(NO)*", "rev-vdW-DF2": [-2.17, 0.0, 3.8, 3.8, 3.7], "r²SCAN+rVV10": [-2.57, 0.0, 3.8, 3.8, 3.7], "optB88-vdW": [-2.23, 0.0, 3.8, 3.8, 3.7], "RPBE": [-0.56, 0.0, 3.8, 3.8, 3.6]}, {"step": "NiCp(NO)* → Ni(Cp)* + NO*", "rev-vdW-DF2": [-0.26, 0.44, 8.9, 9.7, 10.3], "r²SCAN+rVV10": [-0.06, 0.52, 8.1, 9.1, 9.7], "optB88-vdW": [-0.25, 0.44, 8.9, 9.7, 10.3], "RPBE": [-0.53, 0.38, 9.6, 10.3, 10.8], "bonds_at_the_saddle": "Ni–N 2.29 Å", "log10_prefactor": 13.6}, {"step": "Ni(Cp)* → Ni* + (Cp)*", "rev-vdW-DF2": [0.13, 0.41, 8.2, 8.8, 9.2], "r²SCAN+rVV10": [0.18, 0.49, 7.2, 8.0, 8.6], "optB88-vdW": [0.22, 0.5, 7.1, 7.9, 8.5], "RPBE": [0.79, 1.14, 0.3, 2.3, 3.7], "bonds_at_the_saddle": "Ni–C 2.63 Å", "log10_prefactor": 12.3}, {"step": "(Cp)* → CHCHCHCHCH*", "times": "1/2", "rev-vdW-DF2": [0.52, 0.9, 3.6, 5.2, 6.3], "r²SCAN+rVV10": [0.49, 0.91, 3.6, 5.1, 6.3], "optB88-vdW": [0.61, 0.97, 2.9, 4.6, 5.8], "RPBE": [0.7, 1.02, 2.4, 4.2, 5.4], "bonds_at_the_saddle": "C–C 2.04 Å", "log10_prefactor": 13.2}, {"step": "(Cp)* → cyclo[CCHCHCHCH]* + H*", "times": "1/2", "rev-vdW-DF2": [0.67, 1.19, 2.2, 4.2, 5.6], "r²SCAN+rVV10": [0.68, 1.25, 1.6, 3.7, 5.1], "optB88-vdW": [0.72, 1.24, 1.6, 3.7, 5.2], "RPBE": [0.74, 1.28, 1.2, 3.4, 4.9], "bonds_at_the_saddle": "C–H 1.89 Å", "log10_prefactor": 14.7}, {"step": "cyclo[CCHCHCHCH]* → CHCHCHCHC*", "times": "1/2", "rev-vdW-DF2": [-0.25, 0.58, 7.0, 8.0, 8.7], "r²SCAN+rVV10": [-0.37, 0.61, 6.7, 7.7, 8.5], "optB88-vdW": [-0.23, 0.65, 6.2, 7.4, 8.2], "RPBE": [-0.17, 0.7, 5.7, 6.9, 7.8], "bonds_at_the_saddle": "C–C 1.92 Å", "log10_prefactor": 13.1}, {"step": "CHCHCHCHCH* → CHCHCCHCH* + H*", "times": "1/2", "rev-vdW-DF2": [-0.2, 0.35, 10.6, 11.0, 11.4], "r²SCAN+rVV10": [-0.29, 0.24, 11.8, 12.1, 12.2], "optB88-vdW": [-0.19, 0.39, 10.2, 10.7, 11.1], "RPBE": [-0.16, 0.39, 10.1, 10.7, 11.1], "bonds_at_the_saddle": "C–H 1.65 Å", "log10_prefactor": 14.1}, {"step": "CHCHCCHCH* → CHCHCCHC* + H*", "times": "1/2", "rev-vdW-DF2": [0.1, 0.72, 6.6, 7.8, 8.6], "r²SCAN+rVV10": [0.14, 0.75, 6.3, 7.5, 8.4], "optB88-vdW": [0.15, 0.77, 6.0, 7.3, 8.2], "RPBE": [0.17, 0.8, 5.7, 7.0, 7.9], "bonds_at_the_saddle": "C–H 1.79 Å", "log10_prefactor": 14.1}, {"step": "CHCHCHCHC* → CHCCHCHC* + H*", "times": "1/2", "rev-vdW-DF2": [-0.28, 0.75, 6.7, 7.9, 8.8], "r²SCAN+rVV10": [-0.09, 0.98, 4.2, 5.9, 7.0], "optB88-vdW": [-0.24, 0.76, 6.6, 7.8, 8.6], "RPBE": [-0.29, 0.72, 7.0, 8.2, 9.0], "bonds_at_the_saddle": "C–H 1.52 Å", "log10_prefactor": 14.5}, {"step": "CHCCHCHC* → CCHCHC* + CH*", "times": "1/2", "rev-vdW-DF2": [0.39, 1.11, 1.4, 3.4, 4.8], "r²SCAN+rVV10": [0.41, 1.06, 1.9, 3.8, 5.2], "optB88-vdW": [0.43, 1.18, 0.7, 2.8, 4.3], "RPBE": [0.55, 1.32, -0.8, 1.6, 3.3], "bonds_at_the_saddle": "C–C 1.93 Å", "log10_prefactor": 13.2}, {"step": "CHCHCCHC* → CCHCCHC* + H*", "times": "1/2", "rev-vdW-DF2": [0.12, 0.75, 6.4, 7.6, 8.4], "r²SCAN+rVV10": [0.19, 0.8, 5.8, 7.1, 8.0], "optB88-vdW": [0.17, 0.81, 5.8, 7.1, 8.0], "RPBE": [0.2, 0.84, 5.4, 6.8, 7.8], "bonds_at_the_saddle": "C–H 1.80 Å", "log10_prefactor": 14.2}, {"step": "CCHCCHC* → CCHC* + CHC*", "times": "1/2", "rev-vdW-DF2": [0.48, 1.47, -1.6, 1.1, 3.0], "r²SCAN+rVV10": [0.52, 1.54, -2.3, 0.5, 2.5], "optB88-vdW": [0.52, 1.48, -1.6, 1.1, 2.9], "RPBE": [0.51, 1.53, -2.2, 0.6, 2.6], "bonds_at_the_saddle": "C–C 2.15 Å", "log10_prefactor": 14.0}, {"step": "CCHC* + CH* → CHCCHC*", "times": "1/2", "rev-vdW-DF2": [-0.42, 0.84, 4.1, 5.7, 6.8], "r²SCAN+rVV10": [-0.58, 0.83, 4.2, 5.8, 6.9], "optB88-vdW": [-0.39, 0.88, 3.7, 5.4, 6.5], "RPBE": [-0.42, 0.87, 3.8, 5.5, 6.6], "bonds_at_the_saddle": "C–C 1.93 Å", "log10_prefactor": 13.1}, {"step": "2 CHC* → CCHCHC*", "times": "1/4", "rev-vdW-DF2": [-0.29, 1.1, 1.1, 3.2, 4.6], "r²SCAN+rVV10": [-0.21, 1.11, 1.0, 3.1, 4.5], "optB88-vdW": [-0.34, 1.11, 1.0, 3.1, 4.6], "RPBE": [-0.37, 1.12, 0.9, 3.0, 4.5], "bonds_at_the_saddle": "C–C 1.98 Å", "log10_prefactor": 12.8}, {"step": "NO* → NO(g)", "rev-vdW-DF2": [2.66, 2.66, -10.9, -6.1, -2.8], "r²SCAN+rVV10": [2.56, 2.56, -9.8, -5.2, -2.0], "optB88-vdW": [2.6, 2.6, -10.2, -5.5, -2.3], "RPBE": [1.96, 1.96, -3.5, 0.0, 2.5], "log10_prefactor": 17.3}, {"step": "2 H* → H2*, with no saddle by assumption", "times": "5/4", "note": "Many starts of H2* fell apart as they relaxed on the learned potential PET-MAD, so the simulation lets it split and rejoin with no saddle, beside any path that has one. DFT didn't test that.", "reaction_energy_eV": {"rev-vdW-DF2": 0.82, "r²SCAN+rVV10": 0.85, "optB88-vdW": 0.79, "RPBE": 0.76}}, {"step": "H2* → H2(g)", "times": "5/4", "rev-vdW-DF2": [0.26, 0.26, 11.8, 12.2, 12.4], "r²SCAN+rVV10": [0.35, 0.35, 10.9, 11.4, 11.7], "optB88-vdW": [0.2, 0.2, 12.5, 12.7, 12.9], "RPBE": [0.0, 0.0, 13.0, 13.1, 13.1], "log10_prefactor": 14.4}, {"step": "Ni* → Ni(s)", "reaction_energy_eV": {"rev-vdW-DF2": -1.17, "r²SCAN+rVV10": -1.26, "optB88-vdW": -1.11, "RPBE": -1.05}}]}, {"dose": "H2", "sum": "3/4 CCHCHC* + 1/2 CHCCHC* + 15/4 H2(g) → 5/2 C2H4(g)", "steps": [{"step": "H2(g) → H2*", "times": "15/4", "rev-vdW-DF2": [-0.26, 0.0, 5.8, 5.7, 5.7], "r²SCAN+rVV10": [-0.35, 0.0, 5.8, 5.7, 5.7], "optB88-vdW": [-0.2, 0.0, 5.8, 5.7, 5.7], "RPBE": [0.0, 0.0, 4.2, 4.4, 4.5]}, {"step": "H2* → 2 H*, with no saddle by assumption", "times": "15/4", "note": "Many starts of H2* fell apart as they relaxed on the learned potential PET-MAD, so the simulation lets it split and rejoin with no saddle, beside any path that has one. DFT didn't test that.", "reaction_energy_eV": {"rev-vdW-DF2": -0.82, "r²SCAN+rVV10": -0.85, "optB88-vdW": -0.79, "RPBE": -0.76}}, {"step": "CCHCHC* → 2 CHC*", "times": "5/4", "rev-vdW-DF2": [0.29, 1.38, -0.5, 2.0, 3.8], "r²SCAN+rVV10": [0.21, 1.32, 0.2, 2.5, 4.2], "optB88-vdW": [0.34, 1.45, -1.2, 1.4, 3.3], "RPBE": [0.37, 1.49, -1.6, 1.1, 3.0], "bonds_at_the_saddle": "C–C 1.98 Å", "log10_prefactor": 14.2}, {"step": "CHCCHC* + H* → CH2CCHC*", "times": "1/2", "rev-vdW-DF2": [0.27, 0.85, 4.1, 5.7, 6.9], "r²SCAN+rVV10": [0.3, 0.83, 4.4, 6.0, 7.0], "optB88-vdW": [0.14, 0.87, 3.9, 5.6, 6.7], "RPBE": [0.12, 0.83, 4.4, 6.0, 7.0], "bonds_at_the_saddle": "C–H 1.36 Å", "log10_prefactor": 13.2}, {"step": "CH2CCHC* + H* → CH3CCHC*", "times": "1/2", "rev-vdW-DF2": [0.09, 0.52, 7.6, 8.6, 9.3], "r²SCAN+rVV10": [0.1, 0.52, 7.7, 8.7, 9.4], "optB88-vdW": [0.03, 0.56, 7.3, 8.3, 9.1], "RPBE": [-0.1, 0.51, 7.8, 8.8, 9.5], "bonds_at_the_saddle": "C–H 1.56 Å", "log10_prefactor": 13.2}, {"step": "CH3CCHC* + H* → CH3CHCHC*", "times": "1/2", "rev-vdW-DF2": [-0.01, 0.55, 7.5, 8.6, 9.3], "r²SCAN+rVV10": [0.07, 0.54, 7.6, 8.7, 9.4], "optB88-vdW": [-0.1, 0.56, 7.4, 8.5, 9.2], "RPBE": [-0.2, 0.52, 7.9, 8.9, 9.5], "bonds_at_the_saddle": "C–H 1.64 Å", "log10_prefactor": 13.4}, {"step": "CH3CHCHC* → CH2CHCHC* + H*", "times": "1/2", "rev-vdW-DF2": [-0.34, 0.42, 9.1, 9.7, 10.1], "r²SCAN+rVV10": [-0.47, 0.35, 9.8, 10.3, 10.6], "optB88-vdW": [-0.24, 0.53, 8.0, 8.7, 9.3], "RPBE": [-0.06, 0.62, 7.0, 8.0, 8.6], "bonds_at_the_saddle": "C–H 1.34 Å", "log10_prefactor": 13.4}, {"step": "CH2CHCHC* → CHCHCHC* + H*", "times": "1/2", "rev-vdW-DF2": [0.0, 0.65, 7.4, 8.4, 9.1], "r²SCAN+rVV10": [-0.06, 0.63, 7.6, 8.6, 9.2], "optB88-vdW": [0.1, 0.74, 6.5, 7.7, 8.5], "RPBE": [0.16, 0.76, 6.3, 7.5, 8.3], "bonds_at_the_saddle": "C–H 1.64 Å", "log10_prefactor": 14.1}, {"step": "CHCHCHC* → CCHCHC* + H*", "times": "1/2", "rev-vdW-DF2": [-0.07, 0.52, 8.8, 9.6, 10.2], "r²SCAN+rVV10": [-0.01, 0.53, 8.8, 9.6, 10.2], "optB88-vdW": [-0.05, 0.57, 8.3, 9.2, 9.9], "RPBE": [-0.03, 8.2, 9.1, 9.7], "bonds_at_the_saddle": "C–H 1.60 Å", "log10_prefactor": 14.2}, {"step": "CHC* + H* → C2H2*", "times": "5/2", "rev-vdW-DF2": [-0.31, 0.82, 5.1, 6.6, 7.7], "r²SCAN+rVV10": [-0.29, 0.84, 4.9, 6.5, 7.6], "optB88-vdW": [-0.34, 0.83, 4.9, 6.5, 7.6], "RPBE": [-0.39, 0.85, 4.8, 6.3, 7.5], "bonds_at_the_saddle": "C–H 1.77 Å", "log10_prefactor": 13.8}, {"step": "C2H2* + H* → CH2CH*", "times": "5/2", "rev-vdW-DF2": [0.68, 0.93, 3.0, 4.7, 6.0], "r²SCAN+rVV10": [0.66, 0.91, 3.1, 4.8, 6.0], "optB88-vdW": [0.93, 3.0, 4.7, 6.0], "RPBE": [0.53, 0.88, 3.4, 5.1, 6.3], "bonds_at_the_saddle": "C–H 1.27 Å", "log10_prefactor": 12.9}, {"step": "CH2CH* + H* → C2H4*", "times": "5/2", "rev-vdW-DF2": [-0.02, 0.58, 7.2, 8.3, 9.1], "r²SCAN+rVV10": [-0.04, 0.58, 7.2, 8.4, 9.1], "optB88-vdW": [-0.08, 0.58, 7.1, 8.3, 9.1], "RPBE": [-0.13, 0.57, 7.3, 8.4, 9.2], "bonds_at_the_saddle": "C–H 1.75 Å", "log10_prefactor": 13.4}, {"step": "C2H4* → C2H4(g)", "times": "5/2", "rev-vdW-DF2": [1.1, 1.1, 5.0, 7.0, 8.3], "r²SCAN+rVV10": [1.29, 1.29, 3.0, 5.3, 6.9], "optB88-vdW": [1.01, 1.01, 5.9, 7.8, 9.0], "RPBE": [0.24, 0.24, 13.0, 13.1, 13.1], "log10_prefactor": 16.7}]}]}, "competing_reactions": {"fastest_steps_of_each_reactant_and_ligand": {"NiCp(NO)*": [{"step": "NiCp(NO)* → Ni(Cp)* + NO*", "values": "as above"}, {"step": "NiCp(NO)* → Ni(NO)* + (Cp)*", "note": "Its top isn't a converged saddle, but is held where a learned potential's was.", "rev-vdW-DF2": [-0.12, 6.8, 7.7, 8.4], "r²SCAN+rVV10": [-0.04, 0.76, 5.0, 6.3, 7.1], "optB88-vdW": [-0.01, 0.73, 5.3, 6.5, 7.3], "RPBE": [0.45, 1.37, -1.5, 0.9, 2.6], "log10_prefactor": 12.9}, {"step": "NiCp(NO)* → Ni(cyclo[CCHCHCHCH])(NO)* + H*", "rev-vdW-DF2": [-0.58, 0.76, 6.3, 7.5, 8.3], "r²SCAN+rVV10": [-0.47, 0.86, 5.3, 6.6, 7.6], "optB88-vdW": [-0.4, 0.89, 5.0, 6.4, 7.4], "RPBE": [0.21, 1.11, 2.7, 4.4, 5.7], "bonds_at_the_saddle": "C–H 1.61 Å", "log10_prefactor": 14.2}, {"step": "NiCp(NO)* → NiCp(NO)(g)", "rev-vdW-DF2": [2.17, 2.17, -5.4, -1.5, 1.2], "r²SCAN+rVV10": [2.57, 2.57, -9.6, -5.0, -1.7], "optB88-vdW": [2.23, 2.23, -6.1, -2.0, 0.8], "RPBE": [0.56, 0.56, 11.8, 12.7, 13.1], "log10_prefactor": 17.6}], "HI*": [{"step": "HI* → H* + I*, with no saddle by assumption", "note": "Many starts of HI* fell apart as they relaxed on the learned potential PET-MAD, so the simulation lets it split and rejoin with no saddle, beside any path that has one. DFT didn't test that.", "reaction_energy_eV": {"rev-vdW-DF2": -1.99, "r²SCAN+rVV10": -2.26, "optB88-vdW": -1.96, "RPBE": -1.89}}, {"step": "HI* → HI(g)", "rev-vdW-DF2": [0.61, 0.61, 8.7, 9.7, 10.4], "r²SCAN+rVV10": [0.66, 0.66, 8.1, 9.2, 10.0], "optB88-vdW": [8.9, 9.8, 10.5], "RPBE": [-0.05, 0.0, 13.0, 13.1, 13.1], "log10_prefactor": 15.0}], "H2*": [{"step": "H2* → 2 H*", "rev-vdW-DF2": [-0.82, 0.07, 13.0, 13.1, 13.1], "r²SCAN+rVV10": [-0.85, 0.07, 13.0, 13.1, 13.1], "optB88-vdW": [-0.79, 0.1, 12.8, 12.9, 12.9], "RPBE": [-0.76, 0.09, 12.9, 13.0, 13.0], "bonds_at_the_saddle": "H–H 1.13 Å", "log10_prefactor": 13.7}, {"step": "H2* → H2(g)", "values": "as above"}], "(Cp)*": [{"step": "(Cp)* → CHCHCHCHCH*", "values": "as above"}, {"step": "(Cp)* → cyclo[CCHCHCHCH]* + H*", "values": "as above"}], "NO*": [{"step": "NO* → N* + O*", "rev-vdW-DF2": [-1.03, 1.33, -0.9, 1.5, 3.2], "r²SCAN+rVV10": [-1.31, 1.22, 0.2, 2.4, 4.0], "optB88-vdW": [-1.06, 1.3, -0.6, 1.7, 3.4], "RPBE": [-0.76, 1.55, -3.2, -0.5, 1.5], "bonds_at_the_saddle": "N–O 1.67 Å", "log10_prefactor": 13.1}, {"step": "NO* → NO(g)", "values": "as above"}]}, "the_precursor_alone": {"about": "One dose and purge of the precursor on the clean face at 400 °C, in rev-vdW-DF2's simulation.", "gases_given_off_less_taken_up_per_nm2": {"H2(g)": 4.8, "NiCp(NO)(g)": -3.5, "NO(g)": 3.5, "C2H2(g)": 0.11, "CO(g)": 0.035, "N2(g)": 0.014, "CpH(g)": 0.0079}, "left_on_each_nm2": {"CCHCHC*": 1.8, "CCHCCHC*": 0.94, "CCHC*": 0.83, "CHCCHC*": 0.72}, "one_of_its_routes": "NiCp(NO)(g) → Ni(s) + CCHCCHC* + 3/2 H2(g) + NO(g)", "steps": [{"step": "NiCp(NO)(g) → NiCp(NO)*", "values": "as above"}, {"step": "NiCp(NO)* → Ni(Cp)* + NO*", "values": "as above"}, {"step": "Ni(Cp)* → Ni* + (Cp)*", "values": "as above"}, {"step": "(Cp)* → CHCHCHCHCH*", "values": "as above"}, {"step": "CHCHCHCHCH* → CHCHCCHCH* + H*", "values": "as above"}, {"step": "CHCHCCHCH* → CHCHCCHC* + H*", "values": "as above"}, {"step": "CHCHCCHC* → CCHCCHC* + H*", "values": "as above"}, {"step": "NO* → NO(g)", "values": "as above"}, {"step": "2 H* → H2*, with no saddle by assumption", "times": "3/2", "values": "as above"}, {"step": "H2* → H2(g)", "times": "3/2", "values": "as above"}, {"step": "Ni* → Ni(s)", "values": "as above"}]}, "by_thermodynamics": {"about": "Each reactant's most favourable overall reaction by itself or with the film, whatever its rate, among the calculated solids and this network's gases, by rev-vdW-DF2's free energy at 300 °C.", "NiCp(NO)": {"reaction": "NiCp(NO)(g) → Ni(s) + 13/4 C(s) + 1/2 CO2(g) + 1/2 N2(g) + 5/4 CH4(g)", "electronic energy, and free energy at 200, 300 and 400 °C with each gas at 1 bar, in eV": {"rev-vdW-DF2": [-4.15, -4.89, -5.03, -5.16], "r²SCAN+rVV10": [-4.46, -5.2, -5.34, -5.47], "optB88-vdW": [-4.29, -5.02, -5.16, -5.29], "RPBE": [-3.62, -4.35, -4.49, -4.63]}, "agreement": "The functionals agree on the sign at 300 °C, where they differ by up to 0.85 eV, or 17% of its mean size."}, "HI": {"reaction": "1/2 Ni(s) + HI(g) → 1/2 NiI2(s) + 1/2 H2(g)", "electronic energy, and free energy at 200, 300 and 400 °C with each gas at 1 bar, in eV": {"rev-vdW-DF2": [-0.57, -0.11, -0.03, 0.06], "r²SCAN+rVV10": [-0.88, -0.43, -0.34, -0.26], "optB88-vdW": [-0.7, -0.25, -0.16, -0.08], "RPBE": [-0.14, 0.31, 0.4, 0.48]}, "agreement": "The functionals disagree on the sign at 300 °C, where they differ by up to 0.74 eV, or 318% of its mean size."}, "H2": "none"}, "decomposition_in_the_gas": {"method": "Single points in Gaussian bases in our DFT code, on PBE0-D3(BJ) structures, for the single steps that a search with the learned potential OrbMol-v2 found likeliest. Saddles have transition-state theory's rates, and bonds that break without one a ceiling, from rejoining at every collision. The rates are for 10 Pa of the vapour in 100 Pa of N2, and are forward ones alone, so less is lost where the products rejoin. Surfaces, chains and routes of several steps aren't counted, and can be far faster. Against 5 measured rates of silanes' and aluminium alkyls' eliminations at high pressure, the rates were off by a mean factor of 18.1 in ωB97M-V, 19.8 in PBE0-D3(BJ) and 86.0 in r²SCAN-D4. As free-energy barriers, in ωB97M-V, 8 differences between them of over 0.2 eV (0.68 on average) were 29% off, and 100% had the right sign. So ωB97M-V missed our pass mark (tenfold, with differences under 50% off and 85% right in sign). No transition metal's rate was checked, nor the slowing at low pressure. These rates aren't in the simulation.", "NiCp(NO)": {"fastest_at_400_°C": "NiCp(NO) → NiCp + NO", "doubts": ["Some of these results are doubtful; see the notes after them."], "log10 of a ceiling on the calculated channels' forward rate per second at 200, 300 and 400 °C": {"ωB97M-V": [-5.5, -1.3, 1.3], "PBE0-D3(BJ)": [-10.2, -5.0, -1.4], "r²SCAN-D4": [-22.2, -14.8, -9.7], "ωB97M(2)": [-17.9, -11.3, -6.7], "CCSD(T)": [-17.3, -10.8, -6.3]}, "notes_on_the_results": {"doubts": ["ωB97M-V's energy of NiCp(NO) → NiCp + NO is 108 kJ/mol below CCSD(T)'s 351 (both electronic), so the main value is unsure."]}}, "HI": {"fastest_at_400_°C": "HI → H + I", "log10 of a ceiling on the calculated channels' forward rate per second at 200, 300 and 400 °C": {"ωB97M-V": [-24.1, -18.8, -15.0], "PBE0-D3(BJ)": [-24.3, -18.9, -15.1], "r²SCAN-D4": [-24.6, -19.2, -15.3], "ωB97M(2)": [-24.9, -19.4, -15.6], "CCSD(T)": [-25.1, -19.6, -15.7]}}, "H2": {"fastest_at_400_°C": "H2 → 2 H", "log10 of a ceiling on the calculated channels' forward rate per second at 200, 300 and 400 °C": {"ωB97M-V": [-39.8, -31.6, -25.8], "PBE0-D3(BJ)": [-38.0, -30.1, -24.5], "r²SCAN-D4": [-39.4, -31.3, -25.6], "ωB97M(2)": [-39.8, -31.6, -25.8], "CCSD(T)": [-40.2, -31.9, -26.1]}}}}, "simulated_growth": {"about": "Simulated every 25 °C. Growth is the metal's atoms a nm² in the last cycle, and counts from 0.15. It's unlimited, as in chemical vapour deposition, if it's over 30 or if a dose of the precursor by itself still deposits over a quarter as much after 200 to 1,900 s of it, on the shared steps, which lack any traps or routes that this cycle's add. That deposit may then still be changing, by tenfold or more. What one reactant deposits otherwise is named at about that share, and etching is a net loss of the metal. Such rates assume an endless supply of gas. Self-limited growth needn't be saturated, since the cycle may clear the residues that stop a reactant by itself. A window is where growth is self-limited, the metal's share of the deposit is within 9 at.% of the film's, the precursor doesn't go on depositing with its residues, and no foreign solid is named. One is named only if it's favoured at the end of every dose (in unlimited growth, of the precursor's), among the elements and the incomplete set of compounds, nearly all binary, that were calculated. The face also has to hold over one atom a nm² of each of its foreign elements, even if only in whole ligands, so a solid may be favoured within a window too. Of several, the one that gains most for each of its atoms is named, though another may be more stable. All four functionals put every checked deposition from a halide, a carbonyl or RuO4 too far uphill, by about half of its enthalpy's mean size, so a lack of growth, or etching, may be false even where they agree.", "doubt": "With no Hubbard U, rev-vdW-DF2 forms NiO from its elements with a static energy of -1.50 eV, 40% less in size than r²SCAN+rVV10's -2.51, so it may miss an oxide. The precursor's carbon has no sink in the model's main runs, so any that stays shuts the face, and limits the growth by assumption. A lack of deposition by the precursor alone, or a window's upper end, is therefore no sign that it's stable. In the other limit, if its carbon can also become graphite with no barrier, which may be too easy, the precursor alone first goes on depositing at 300 °C in rev-vdW-DF2. Only bare C atoms and chains become graphite, so any other fragments can jam the face, and delay that by over 100 K.", "rev-vdW-DF2": {"outcomes": {"50 to 75 °C": "no growth of Ni", "100 to 175 °C": "no growth of Ni, with solid C favoured", "200 °C": "no growth of Ni", "225 to 250 °C": "self-limited growth, with solid C favoured", "275 to 400 °C": "self-limited growth", "425 to 500 °C": "etching", "525 to 650 °C": "etching; the precursor by itself deposits more if its residues can form Ni3C (which is unstable to its elements at 300 °C, and so stands for an impure film)"}, "°C": [100, 150, 200, 250, 300, 350, 400], "Ni in a cycle": [0, 0.011, 0.054, 2.2, 2.9, 2.9, 0.9], "Ni from the precursor alone, with no sink for its carbon": [0, 0, 0, 0, 0, 0, 0.005], "Ni from the precursor alone, if its residues can form solids, and its carbon graphite, with no barrier": [0, 0, 0, 0.007, 2.0, 4.2, 8.6], "still_changing_in_the_last_cycle": "125 and 175 °C", "earlier_cycles_that_did_grow_where_the_last_doesn't,_if_ten_or_more": {"200 °C": 27}, "C left in broken ligands by its first dose": [7.3, 8.4, 10, 12, 14, 17, 17], "at_200_°C_where_the_cycles_give_no_growth": {"left_on_each_nm2": {"NO*": 8.8, "I*": 4.8, "N*": 0.16, "CCHCHC*": 0.078}, "most_limiting_step": "NO* → N* + O*, in the dose and purge of H2. Its barrier on the bare face is 1.33 eV. Made ten times faster both ways, it raises the growth a few cycles later from 0.054 to 0.25, the most of 16 tried that pile up no residue. Over the last 20 of 200 more cycles the mean growth is 0.44 with that haste, and 0.052 without."}}, "r²SCAN+rVV10": {"outcomes": {"50 °C": "no growth of Ni, with solid NiI2 favoured", "75 to 125 °C": "no growth of Ni, with solid NiO favoured", "150 to 175 °C": "self-limited growth", "200 to 225 °C": "self-limited growth, with solid C favoured", "250 to 400 °C": "self-limited growth", "425 to 475 °C": "etching", "500 to 650 °C": "etching; the precursor by itself deposits more if its residues can form Ni3C (which is unstable to its elements at 300 °C, and so stands for an impure film)"}, "°C": [100, 150, 200, 250, 300, 350, 400], "Ni in a cycle": [0, 0.25, 2.8, 3.9, 4.7, 3.6, 0.28], "Ni from the precursor alone, with no sink for its carbon": [0, 0, 0.0073, 0, 0, 0, 0.0079], "Ni from the precursor alone, if its residues can form solids, and its carbon graphite, with no barrier": [0, 0, 0.0084, 0, 4.9, 4.8, 15], "C left in broken ligands by its first dose": [7.8, 7.5, 8.3, 11, 18, 18, 18], "at_125_°C_where_the_cycles_give_no_growth": {"left_on_each_nm2": {"NO*": 9.5, "I*": 5.7, "H*": 0.67}, "most_limiting_step": "NO* → NO(g), in the dose and purge of HI. Its barrier on the bare face is 2.56 eV. Made ten times faster both ways, it raises the growth a few cycles later from 0.00023 to 0.0012, the most of 8 tried that pile up no residue. Over the last 20 of 200 more cycles the mean growth is 0.0013 with that haste, and 0.00023 without."}}, "optB88-vdW": {"outcomes": {"50 to 75 °C": "no growth of Ni", "100 °C": "no growth of Ni, with solid Ni3N (which is unstable to its elements at 300 °C, and so stands for an impure film) favoured", "125 to 175 °C": "no growth of Ni, with solid C favoured", "200 to 250 °C": "self-limited growth, with solid C favoured", "275 to 325 °C": "self-limited growth", "350 °C": "no growth of Ni", "375 to 500 °C": "etching", "525 to 650 °C": "etching; the precursor by itself deposits more if its residues can form Ni3C (which is unstable to its elements at 300 °C, and so stands for an impure film)"}, "°C": [100, 150, 200, 250, 300, 350, 400], "Ni in a cycle": [0, 0.012, 0.18, 1.8, 2.8, 0.07, -9.5], "Ni from the precursor alone, with no sink for its carbon": [0, 0, 0, 0, 0, 0, 0], "Ni from the precursor alone, if its residues can form solids, and its carbon graphite, with no barrier": [0, 0, 0, 0, 0.023, 4.1, 7.9], "still_changing_in_the_last_cycle": "150 °C", "earlier_cycles_that_did_grow_where_the_last_doesn't,_if_ten_or_more": {"50 °C": 13, "75 °C": 10, "100 °C": 10, "125 °C": 10}, "C left in broken ligands by its first dose": [7.5, 9.2, 11, 12, 16, 18, 18], "at_175_°C_where_the_cycles_give_no_growth": {"left_on_each_nm2": {"NO*": 8.1, "I*": 4.8, "CCHCHC*": 0.48, "N*": 0.07}, "most_limiting_step": "NO* → N* + O*, in the dose and purge of H2. Its barrier on the bare face is 1.30 eV. Made ten times faster both ways, it raises the growth a few cycles later from 0.023 to 0.05, the most of 1 tried that pile up no residue. Over the last 20 of 200 more cycles the mean growth is 0.15 with that haste, and 0.0077 without."}}, "RPBE": {"outcomes": {"50 to 150 °C": "no growth of Ni", "175 to 375 °C": "etching", "400 to 650 °C": "etching; the precursor by itself deposits more if its residues can form Ni3C (which is unstable to its elements at 300 °C, and so stands for an impure film)"}, "°C": [100, 150, 200, 250, 300, 350, 400], "Ni in a cycle": [0.0055, -0.027, -2.0, -46, -350, -1000, -2100], "Ni from the precursor alone, with no sink for its carbon": [0.0054, 0, 0, 0, 0, 0.018, 0.01], "the same if its residues can form solids": [0.0054, 0, 0, 0.013, 0, 0.028, 0.25], "Ni from the precursor alone, if its residues can form solids, and its carbon graphite, with no barrier": [0.0054, 0, 0.021, 0.036, 0.24, 1.7, 7.5], "C left in broken ligands by its first dose": [0.032, 0.86, 4.3, 4.9, 6.8, 9.4, 8.8], "at_150_°C_where_the_cycles_give_no_growth": {"left_on_each_nm2": {"I*": 4.7, "NO*": 3.3, "CHCCHCHC*": 0.11}}}, "rev-vdW-DF2, if every adsorbate crowds every other": {"50 to 150 °C": "no growth of Ni", "175 °C": "no growth of Ni, with solid Ni3N (which is unstable to its elements at 300 °C, and so stands for an impure film) favoured", "200 °C": "self-limited growth, with solid C favoured", "225 to 400 °C": "self-limited growth", "425 to 525 °C": "etching", "550 to 650 °C": "etching; the precursor by itself deposits more if its residues can form Ni3C (which is unstable to its elements at 300 °C, and so stands for an impure film)"}, "rev-vdW-DF2, if a metal atom can join or leave the film with one halogen, as at a kink": {"50 to 75 °C": "no growth of Ni", "100 to 175 °C": "no growth of Ni, with solid C favoured", "200 °C": "no growth of Ni", "225 to 250 °C": "self-limited growth, with solid C favoured", "275 to 400 °C": "self-limited growth", "425 to 500 °C": "etching", "525 to 650 °C": "etching; the precursor by itself deposits more if its residues can form Ni3C (which is unstable to its elements at 300 °C, and so stands for an impure film)"}}, "one_simulated_cycle": {"about": "Cycle 3 of rev-vdW-DF2's simulation at 350 °C, on each nm². Only the largest amounts are given.", "doses": [{"dose": "NiCp(NO)", "gases_given_off_less_taken_up": {"H2(g)": 4.7, "NiCp(NO)(g)": -3.5, "NO(g)": 3.5, "C2H2(g)": 0.033, "CpH(g)": 0.027, "CO(g)": 0.011}, "left_after_its_purge": {"I*": 4.7, "CHCCHC*": 1.6, "CCHCHC*": 1.2, "CCHCCHC*": 0.89, "CCHC*": 0.52}}, {"dose": "HI", "gases_given_off_less_taken_up": {"HI(g)": -100000, "H2(g)": 51000, "I2(g)": 51000, "I(g)": 4.9, "NiI2(g)": 0.63, "CpH(g)": 0.11, "C2H2(g)": 0.0056}, "left_after_its_purge": {"I*": 4.8, "CCHCHC*": 1.9, "CHCCHC*": 0.88, "CCHCCHC*": 0.79, "CCHC*": 0.53}}, {"dose": "H2", "gases_given_off_less_taken_up": {"H2(g)": -17, "C2H4(g)": 5.2, "CH4(g)": 4.7, "CpH(g)": 0.34, "HI(g)": 0.04}, "left_after_its_purge": {"I*": 4.7}}]}, "simulated_window_up_to_400_°C": {"rev-vdW-DF2": "275 to 400 °C", "r²SCAN+rVV10": "150 to 175 and 250 to 400 °C", "optB88-vdW": "275 to 325 °C", "RPBE": "none", "agreement": "The functionals disagree on whether there is one.", "rev-vdW-DF2, if every adsorbate crowds every other": "225 to 400 °C", "rev-vdW-DF2, if the steps whose tops weren't found have no barrier": "275 to 400 °C", "rev-vdW-DF2, if a metal atom can join or leave the film with one halogen, as at a kink": "275 to 400 °C", "what the precursor's own deposition leaves of each window if its carbon can also become graphite with no barrier": {"rev-vdW-DF2": "275 °C", "r²SCAN+rVV10": "150 to 175 and 250 °C", "optB88-vdW": "275 to 300 °C"}, "caveat": "Within rev-vdW-DF2's window, a long dose of the precursor by itself favours solid C. It might go on decomposing on that solid, which the model can't show, so a real window may end far lower.", "solids_within_a_cycle": "At 350 °C rev-vdW-DF2 favours solid C after NiCp(NO), by 1.21 eV an atom; and C after HI, by 0.70 eV an atom. The model keeps such atoms on top, for another dose to remove, so a real film may be less pure, or that solid.", "self-limited growth, without the window's other conditions": {"rev-vdW-DF2": "225 to 400 °C", "r²SCAN+rVV10": "150 to 400 °C", "optB88-vdW": "200 to 325 °C", "RPBE": "none"}}}